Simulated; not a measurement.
{"material": "amorphous SiO₂/largely crystalline HfO₂ with an oxide layer of Pa, at 3.6×10¹⁴ cations/cm²", "family": "thinner and thicker dipole layers between amorphous silica and largely crystalline hafnia", "design": {"dopant": "Pa", "codopant": null, "share": 50, "cations": 4}, "added_cations_1e14_per_cm2": {"Pa": 3.63}, "method": "Learned potentials made this structure. NEP89 quenched the two films, and PET-MAD relaxed them, and then, with every mass set to 25 u, melted the middle of the stack at 5000 K, held it at 3200 K for 4.5 ps, cooled it to 1400 K in 9 ps and then to 100 K, and relaxed it. r²SCAN at 500 eV (PAW, Γ point, dipole correction) then relaxed it for up to 12 steps, towards 0.12 eV/Å. Atoms tagged 0 stayed where the potentials put them, and those tagged 2 moved as one body. The undoped stacks' and crystalline oxides' values were calculated beforehand in the DFT code, with the same PAW files. A threshold shift is the vacuum step of a blank, which is the same stack with a layer of HfO₂, less this stack's. The blank's layer has as many cations as this one. What HSE06 adds to the blank is taken from a blank with eight. No cell was tested for whether bonds still join the silica to the hafnia.", "check_against_measurements": "At this dose the method failed its check. With La, Al and Y, mean shifts from the blank were 0.165 V off, where predicting no shift gives 0.166, though the three came out in the measured order. From the stack with no layer, which wasn't the check's zero, they were 0.05 V off. The measured values were interpolated or scaled from other doses, and the other elements and quantities are unchecked at this one. No measured shift was compared for Pa.", "limits": "There is no silicon channel, gate metal or fixed charge, and the layer was put at the interface by hand. The potentials have no explicit long-range electrostatics. PET-MAD's energies favour large dipoles more than r²SCAN's do, so it probably exaggerates differences between layers. The slab's free faces can set its gap. The melt's height is fixed by an assumed volume for each oxide, which the added thickness mostly repeats.", "note": "This is one small glass. Its step scatters from glass to glass by 0.6 to 1.2 V, depending on the layer, so only the mean of many is a prediction. A state's shares are as the DFT code divides it among the atoms, and another division would give other shares.", "zero_of_the_shifts": "The blank only adds HfO₂ to HfO₂, which should shift nothing, yet its vacuum step lies 0.21 ± 0.05 V from that of the stack with no layer, for an unknown cause. So the zero of these shifts is unsure by about that much, and those from the blank were mostly more negative than the measured ones.", "threshold_shift_of_all_cells_V": {"mean": -0.233, "standard_error": 0.067, "cells": 126, "mean_from_the_stack_with_no_layer": -0.027}, "r2SCAN": {"vacuum_step_hafnia_less_silica_eV": -0.703, "slab_gap_eV": 2.741, "highest_filled_state_shares": {"O": 0.95, "Si": 0.0, "Hf": 0.05, "Pa": 0.0}, "lowest_empty_state_shares": {"O": 0.11, "Si": 0.0, "Hf": 0.0, "Pa": 0.89}, "threshold_shift_V": -1.166, "largest_force_left_eV_per_angstrom": 0.112, "dopants": {"Pa": {"effective_coordination_number": 5.0, "oxygen_bond_angstrom": 2.163, "share_of_its_oxygens_on_Si": 0.41, "share_of_its_oxygens_on_Hf": 0.59}}, "Si_O_Si_bridges": 41, "oxygens_on_one_Si": 14, "O_O_bonds": 0}, "structure_from_the_learned_potentials": {"cell_angstrom": [10.5, 10.5, 28.0], "elements": "O O O O Si O O Si Si Si O O Si O O O O Si Si O O O O O Si Si O Si O O O O O Si Si Si O Si Si Si Si O O O O O O Si O O O O O O O O O O Si Si Si O O Si O O Si O O O Si O O O Hf O O Hf O O O Hf O O Hf O Hf Hf O O O O Hf Hf Hf O O O Hf Hf O O O O O O O Hf Hf Hf Hf O O Hf Hf O O O O Hf O O Hf Hf O Hf O Hf O O O Hf O O O O O O Hf O O O O O O O O O O Pa O O Pa O O Pa Pa O", "tags": "01001011111001110110111010011010100000000111001001101010000100000110111021211212122221222112111221122222221111111222111112112112121212122222121111111111111111", "positions_angstrom": [[6.782, 2.084, 7.345], [9.314, 8.363, 10.392], [2.41, 1.189, 8.143], [6.141, 0.869, 5.106], [0.288, 5.886, 12.312], [6.708, 7.78, 6.374], [6.615, 5.647, 11.932], [10.499, 1.936, 10.84], [10.095, 4.935, 9.637], [5.75, 6.62, 11.012], [4.417, 4.65, 12.384], [4.824, 8.987, 5.227], [7.979, 6.825, 6.792], [2.613, 3.028, 12.322], [4.824, 6.047, 9.792], [0.568, 5.695, 10.697], [10.348, 5.186, 8.027], [2.463, 0.411, 9.546], [8.339, 7.276, 9.693], [9.706, 1.882, 7.748], [1.472, 1.326, 10.423], [3.22, 0.973, 14.49], [8.672, 5.695, 9.925], [5.014, 4.557, 7.543], [5.242, 0.824, 10.957], [10.426, 5.354, 6.412], [1.465, 5.712, 5.96], [10.147, 3.971, 14.5], [2.135, 9.376, 9.168], [2.702, 5.34, 8.238], [10.186, 3.382, 10.141], [10.083, 3.88, 5.856], [0.111, 1.685, 12.423], [9.359, 0.531, 8.582], [7.016, 2.098, 5.733], [4.957, 0.007, 5.834], [5.346, 5.989, 5.284], [6.513, 0.741, 8.202], [1.21, 9.049, 7.866], [5.143, 7.518, 5.894], [9.977, 2.309, 6.202], [6.848, 7.607, 10.268], [0.854, 9.488, 11.726], [1.735, 6.014, 12.963], [9.336, 6.486, 5.917], [7.905, 10.429, 8.221], [3.747, 0.322, 10.533], [2.366, 6.455, 7.111], [0.948, 1.643, 5.867], [4.937, 7.665, 12.043], [6.05, 1.216, 9.641], [7.331, 5.355, 6.981], [9.987, 7.276, 12.59], [8.602, 1.874, 5.393], [3.908, 3.642, 9.9], [1.222, 7.476, 7.656], [6.362, 3.542, 5.332], [3.753, 7.246, 6.757], [2.174, 0.802, 6.547], [4.09, 7.899, 13.487], [5.979, 4.816, 6.262], [10.334, 9.829, 8.141], [5.356, 10.391, 7.431], [4.13, 4.898, 8.859], [1.809, 9.721, 6.518], [2.893, 8.92, 13.26], [3.983, 3.368, 11.513], [3.577, 0.885, 5.726], [9.423, 0.925, 10.141], [5.034, 2.157, 11.848], [9.969, 8.709, 11.839], [8.545, 7.534, 8.112], [7.677, 5.584, 21.068], [7.869, 1.333, 16.806], [2.425, 6.703, 21.364], [2.244, 6.975, 19.266], [7.022, 7.103, 14.064], [9.427, 1.451, 21.366], [9.406, 2.499, 14.648], [7.675, 8.11, 20.876], [8.031, 9.182, 15.267], [4.175, 4.119, 22.464], [4.167, 2.862, 20.881], [5.926, 8.075, 22.827], [2.425, 1.454, 21.366], [1.239, 3.735, 14.729], [5.928, 6.701, 21.359], [4.175, 9.368, 22.462], [2.428, 5.269, 22.894], [4.045, 6.415, 14.155], [9.487, 9.388, 18.484], [0.672, 8.109, 20.878], [7.933, 8.253, 18.766], [4.306, 2.722, 18.592], [5.919, 5.26, 13.821], [5.929, 5.267, 22.888], [0.674, 2.86, 20.883], [7.834, 6.808, 17.251], [0.649, 2.6, 18.708], [5.927, 1.452, 21.364], [9.426, 2.824, 22.836], [2.423, 8.076, 22.834], [5.926, 0.016, 22.891], [2.427, 0.018, 22.892], [4.175, 0.337, 21.072], [7.675, 2.859, 20.88], [6.082, 6.674, 19.223], [9.772, 5.692, 17.426], [7.649, 2.317, 18.519], [2.758, 4.555, 13.774], [4.092, 6.816, 18.687], [0.44, 7.204, 17.058], [6.018, 3.174, 17.271], [0.676, 9.365, 22.463], [7.676, 9.364, 22.461], [9.427, 0.014, 22.893], [2.491, 1.946, 19.183], [0.65, 1.651, 16.951], [6.617, 9.098, 17.591], [2.15, 0.556, 16.385], [9.476, 6.833, 19.26], [7.677, 0.335, 21.074], [6.302, 7.838, 16.086], [6.466, 5.171, 17.697], [9.425, 8.073, 22.83], [0.713, 8.346, 18.593], [4.412, 4.804, 18.374], [7.678, 4.118, 22.461], [5.875, 1.655, 19.272], [9.425, 5.267, 22.89], [8.172, 4.238, 18.235], [0.677, 4.116, 22.467], [3.899, 1.62, 16.926], [5.925, 2.827, 22.832], [4.506, 7.519, 16.99], [0.677, 0.333, 21.073], [0.678, 5.582, 21.074], [2.425, 2.826, 22.838], [9.428, 6.7, 21.361], [4.167, 8.112, 20.878], [5.156, 8.786, 14.465], [4.175, 5.586, 21.073], [6.72, 3.474, 14.22], [4.293, 3.797, 14.929], [6.86, 0.72, 14.287], [9.42, 1.713, 19.244], [0.589, 4.413, 18.164], [6.009, 10.219, 11.787], [1.967, 9.619, 17.676], [9.005, 0.583, 15.217], [9.964, 4.654, 13.003], [8.988, 9.684, 12.719], [5.501, 2.135, 15.182], [0.76, 10.496, 14.845], [9.52, 4.932, 15.617], [7.008, 9.02, 13.198], [1.89, 0.366, 12.981], [6.076, 5.694, 15.879]]}, "structure_after_r2SCAN": {"cell_angstrom": [10.5, 10.5, 28.0], "elements": "O O O O Si O O Si Si Si O O Si O O O O Si Si O O O O O Si Si O Si O O O O O Si Si Si O Si Si Si Si O O O O O O Si O O O O O O O O O O Si Si Si O O Si O O Si O O O Si O O O Hf O O Hf O O O Hf O O Hf O Hf Hf O O O O Hf Hf Hf O O O Hf Hf O O O O O O O Hf Hf Hf Hf O O Hf Hf O O O O Hf O O Hf Hf O Hf O Hf O O O Hf O O O O O O Hf O O O O O O O O O O Pa O O Pa O O Pa Pa O", "tags": "01001011111001110110111010011010100000000111001001101010000100000110111021211212122221222112111221122222221111111222111112112112121212122222121111111111111111", "positions_angstrom": [[6.782, 2.084, 7.345], [9.303, 8.401, 10.374], [2.41, 1.189, 8.143], [6.141, 0.869, 5.106], [0.25, 5.94, 12.281], [6.708, 7.78, 6.374], [6.578, 5.645, 11.87], [10.465, 1.97, 10.825], [10.071, 4.964, 9.63], [5.733, 6.66, 10.976], [4.34, 4.717, 12.336], [4.824, 8.987, 5.227], [7.979, 6.825, 6.792], [2.572, 3.043, 12.313], [4.817, 6.073, 9.757], [0.545, 5.742, 10.673], [10.348, 5.186, 8.027], [2.43, 0.42, 9.541], [8.328, 7.303, 9.691], [9.706, 1.882, 7.748], [1.434, 1.348, 10.393], [3.279, 1.018, 14.417], [8.647, 5.72, 9.924], [5.014, 4.557, 7.543], [5.202, 0.871, 10.948], [10.426, 5.354, 6.412], [1.465, 5.712, 5.96], [10.076, 4.008, 14.44], [2.134, 9.379, 9.172], [2.702, 5.34, 8.238], [10.157, 3.411, 10.135], [10.083, 3.88, 5.856], [0.114, 1.714, 12.403], [9.359, 0.531, 8.582], [7.016, 2.098, 5.733], [4.957, 0.007, 5.834], [5.346, 5.989, 5.284], [6.513, 0.741, 8.202], [1.21, 9.049, 7.866], [5.143, 7.518, 5.894], [9.977, 2.309, 6.202], [6.836, 7.647, 10.249], [0.835, 9.543, 11.715], [1.693, 6.076, 12.943], [9.336, 6.486, 5.917], [7.905, 10.429, 8.221], [3.692, 0.377, 10.559], [2.366, 6.455, 7.111], [0.948, 1.643, 5.867], [4.918, 7.692, 12.008], [6.019, 1.228, 9.63], [7.331, 5.355, 6.981], [9.952, 7.327, 12.572], [8.602, 1.874, 5.393], [3.885, 3.645, 9.885], [1.222, 7.476, 7.656], [6.362, 3.542, 5.332], [3.753, 7.246, 6.757], [2.174, 0.802, 6.547], [4.068, 7.944, 13.441], [5.979, 4.816, 6.262], [10.334, 9.829, 8.141], [5.356, 10.391, 7.431], [4.13, 4.898, 8.859], [1.809, 9.721, 6.518], [2.886, 8.985, 13.205], [3.932, 3.41, 11.5], [3.577, 0.885, 5.726], [9.398, 0.94, 10.138], [5.0, 2.21, 11.832], [9.949, 8.76, 11.821], [8.545, 7.534, 8.112], [7.682, 5.567, 20.983], [7.984, 1.336, 16.779], [2.43, 6.686, 21.28], [2.244, 6.943, 19.176], [6.942, 7.161, 13.982], [9.432, 1.434, 21.281], [9.363, 2.524, 14.575], [7.68, 8.093, 20.791], [8.02, 9.223, 15.205], [4.18, 4.102, 22.38], [4.172, 2.846, 20.797], [5.93, 8.058, 22.743], [2.43, 1.437, 21.281], [1.171, 3.832, 14.711], [5.932, 6.684, 21.275], [4.179, 9.351, 22.378], [2.433, 5.252, 22.81], [4.005, 6.465, 14.12], [9.507, 9.353, 18.404], [0.677, 8.092, 20.794], [7.942, 8.236, 18.698], [4.308, 2.708, 18.529], [5.88, 5.308, 13.757], [5.933, 5.25, 22.803], [0.678, 2.843, 20.799], [7.816, 6.807, 17.17], [0.646, 2.563, 18.629], [5.931, 1.435, 21.28], [9.431, 2.807, 22.751], [2.428, 8.059, 22.749], [5.93, -0.001, 22.806], [2.431, 0.001, 22.807], [4.18, 0.32, 20.988], [7.68, 2.842, 20.796], [6.091, 6.645, 19.148], [9.744, 5.672, 17.353], [7.65, 2.333, 18.471], [2.708, 4.624, 13.761], [4.102, 6.804, 18.639], [0.428, 7.163, 16.951], [6.011, 3.14, 17.16], [0.68, 9.348, 22.378], [7.681, 9.347, 22.376], [9.431, -0.003, 22.808], [2.494, 1.924, 19.092], [0.62, 1.574, 16.873], [6.616, 9.096, 17.549], [2.165, 0.54, 16.304], [9.488, 6.806, 19.166], [7.681, 0.318, 20.989], [6.297, 7.841, 16.042], [6.433, 5.153, 17.598], [9.43, 8.056, 22.746], [0.722, 8.294, 18.494], [4.421, 4.778, 18.302], [7.682, 4.101, 22.376], [5.876, 1.646, 19.187], [9.429, 5.25, 22.805], [8.135, 4.249, 18.176], [0.681, 4.099, 22.383], [3.882, 1.623, 16.848], [5.929, 2.81, 22.748], [4.519, 7.495, 16.94], [0.681, 0.316, 20.988], [0.682, 5.565, 20.99], [2.429, 2.81, 22.753], [9.432, 6.684, 21.276], [4.172, 8.095, 20.794], [5.122, 8.838, 14.429], [4.179, 5.569, 20.988], [6.627, 3.477, 14.139], [4.242, 3.83, 14.873], [6.883, 0.738, 14.244], [9.417, 1.712, 19.169], [0.559, 4.356, 18.031], [5.92, 10.247, 11.787], [1.979, 9.579, 17.56], [9.062, 0.612, 15.21], [9.918, 4.698, 12.945], [8.958, 9.735, 12.687], [5.426, 2.159, 15.101], [0.807, 10.553, 14.72], [9.386, 4.948, 15.538], [6.982, 9.14, 13.232], [1.914, 0.442, 12.899], [6.06, 5.699, 15.794]]}, "run_times": ["melt and quench of 2 cells with the learned potential PET-MAD, 64 runs (158 atoms): 2,570 to 5,644 s each on 4 vCPUs (AMD EPYC, Intel Xeon).", "r²SCAN relaxation, 128 runs (158 atoms): 248 to 4,506 s each on 16 vCPUs (AMD EPYC, Intel Xeon).", "HSE06 single point, 4 runs (158 atoms): 393 to 903 s each on 16 vCPUs (AMD EPYC, Intel Xeon)."]}